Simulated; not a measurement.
{"formula": "Si", "space_group": "Fd-3m", "property": "doping limits", "method": {"name": "r²SCAN supercells of the charged native defects, at one k-point, corrected for their size, and set against HSE06's band edges, with the energies of some that come near setting a limit from a larger supercell of 128 atoms", "program": "VASP 6.6.1, with our DFT code for the band edges and the permittivity, and pydefect 0.10.1 for the correction", "known_error": "Where two crystals' limits differed by 0.75 eV or more, the one with the lower value had reached the higher measured carrier density in 26 of 26 p-type pairs, mostly against three oxides, and 36 of 47 n-type ones, and in wide gaps the limits can be too hopeful by 0.7 eV or more."}, "notes": ["A limit is the Fermi level at which the first of these native defects costs nothing, and says nothing of whether a dopant dissolves or is shallow."], "values": {"host_band_gap_eV": 1.15, "p_type_limit_above_valence_band_eV": -1.36, "n_type_limit_below_conduction_band_eV": -1.27, "growth_for_these_limits": "that of the element itself"}, "structure": {"origin_choice": 2, "cell": {"a": 5.444}, "sites": [["Si", "8a", 0.125, 0.125, 0.125]], "relaxed_in": "r²SCAN", "starting_structure": "a measured one from the Crystallography Open Database"}, "ground_state": {"method": "r²SCAN", "program": "our DFT code", "energy_above_hull_meV_per_atom": 0, "magnetic_order": "none"}, "notes_on_the_results": {"notes": ["The limits are from vacancies of Si; interstitial Si. Net charges are in brackets, with any spin. The elements' usual charges are no guide here, so each is taken with its electrons paired at growing charges of both signs, up to one that is too great for it, and beyond 4 only as far as its ions' full charges lead. Unpaired electrons are tried where one of those states has a level for them. A listed state needn't be the defect's stable one anywhere in the gap, and at a high charge may include carriers that the host traps beside it. A defect that rebuilds its bonds in a way that wasn't calculated may cost less, which would make a limit too hopeful. The supercell has 54 atoms, and its images lie 11.5 Å apart. There, at one mean-value k-point, away from Γ, VASP relaxed 34 defect structures with PBEsol, and then, with r²SCAN, each defect's best at each charge that it held. A relaxation stops, often at its first step in the second functional, once it is predicted to gain under 4 meV more in the first or 8 meV in the second, and that gain is counted. One that runs out of steps may have up to 50 meV left. The size correction (after Kumagai and Oba) uses a static permittivity of 11.7.", "Aligned by the mean electrostatic potential, HSE06's valence-band top lies 0.27 eV below r²SCAN's, and its conduction-band bottom 0.09 eV above r²SCAN's, whose gap is 0.79 eV with the supercell's settings.", "With r²SCAN, VASP also relaxed the defects that come within 0.2 eV of setting a limit in a larger supercell, of 128 atoms whose images lie 15.4 Å apart, and corrected them likewise. That changed their energies by −0.01 eV for interstitial Si (2+), −0.01 eV for the Si vacancy (4−) and +0.01 eV for the Si vacancy (3−, spin 1/2). The results include those changes, while the structures and the other defects' energies are the first cell's. The first cell alone gave a p-type limit of −1.36 eV and an n-type limit of −1.27 eV. In our tests, doubling the cell once more moved such defects' pinning levels by 0.03 eV on average, either way, and by 0.16 at most.", "p-type limit: −1.36 eV, counted from the valence-band top into the gap, and so inside the band. Only with the Fermi level there would interstitial Si (2+) cost nothing. This is with a chemical potential, counted from the element at 0 K, of 0.00 eV for Si.", "In that growth, with the Fermi level at the valence-band top, the formation energies, in the order in which the donors would pin it, are 2.71 eV for interstitial Si (2+), 3.53 eV for the Si vacancy (2+), 3.38 eV for the Si vacancy (+, spin 1/2) and 3.47 eV for interstitial Si (+, spin 1/2). Where a defect costs more at a greater charge, by these energies it never takes that charge with the Fermi level in the gap. Interstitial Si (2+) has 10 Si at 2.43 to 2.80 Å.", "n-type limit: −1.27 eV, counted from the conduction-band bottom into the gap, and so inside the band. Only with the Fermi level there would the Si vacancy (4−) cost nothing. This is in the same growth.", "In that growth, with the Fermi level at the conduction-band bottom, the formation energies, in the order in which the acceptors would pin it, are 5.06 eV for the Si vacancy (4−), 4.23 eV for the Si vacancy (3−, spin 1/2), 3.65 eV for the Si vacancy (2−), 4.65 eV for interstitial Si (2−), 3.88 eV for the Si vacancy (−, spin 1/2) and 4.07 eV for interstitial Si (−, spin 1/2). Where a defect costs more at a greater charge, by these energies it never takes that charge with the Fermi level in the gap. Around the Si vacancy (4−), one Si atom nearby moves 1.1 Å, to lie between two empty sites, and then has 6 Si at 2.61 to 2.75 Å.", "The Si vacancy (4+), the Si vacancy (3+), interstitial Si (4+) and interstitial Si (3+) are left out, since each doesn't hold that charge here, and takes electrons from the valence band or from distant atoms. Interstitial Si (4−) and interstitial Si (3−) are left out, since each doesn't hold that charge here, and gives electrons to the conduction band or to distant atoms. Whether a defect holds a charge was tested only in PBEsol or r²SCAN, so a state that is left out might be held with the Fermi level between r²SCAN's band edge and HSE06's. Both limits lie beyond r²SCAN's own band edges, so such a state could pin the Fermi level sooner. A hole or an electron in a wide orbital that is made of a band's own states is taken to move with that band's edge from r²SCAN to HSE06. The formation energies above include that change, which is 0.09 eV for interstitial Si (+, spin 1/2) and 0.17 eV for the Si vacancy (4−). Far inside a band, a charge state that wasn't calculated can form first. So may one that the defect doesn't hold at the band's edge. Such a limit can therefore be too hopeful, by up to about 1 eV.", "The remaining notes are on the crystal's structure and ground state.", "At its size, the gap in r²SCAN is typically 20 to 40% too narrow, by our tests, and can be under half the real one."]}, "run_times": {"this_property": ["Our DFT code, r²SCAN single point (2 atoms, 6×6×6 k-mesh): 5 s on 4 vCPUs (Intel Xeon).", "Our DFT code, HSE06 single point with band energies (2 atoms, 7×7×7 k-mesh, bands at 3 k-points): 4 s on 16 vCPUs (Intel Xeon).", "Our DFT code, r²SCAN single point with band energies (2 atoms, 432 k-points, bands at 4 k-points): 5 s on 4 vCPUs (Intel Xeon).", "Our DFT code, r²SCAN DFPT Γ-point phonons, permittivity and Born charges with their ground state (2 atoms, 7×7×7 k-mesh, 12×12×12 k-mesh for the density and further k-points of its own for the field's response): 14 s on 4 vCPUs (Intel Xeon).", "pydefect, finite-size charge corrections, 47 runs: 2 to 3 s each on 4 vCPUs (AMD EPYC), summing to 1.7 min.", "Its runs, timed or not, include those on the perfect crystal, and any on an element, but not those behind its hull of competing phases."]}}